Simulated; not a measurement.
{"formula": "CoPtO2", "space_group": "R-3m", "property": "relaxed structure and formation energy", "method": {"name": "r²SCAN", "program": "dft", "known_error": "On oxides and halides in our tests, it missed measured formation enthalpies by 0.07 eV per atom and volumes by 1% on average."}, "notes": ["A learned potential took the relaxation's first steps, and DFT finished it. No distortion of lower symmetry was looked for, except any that an order of spins or orbitals brings, so the crystal may be unstable against one.", "The values with spin–orbit coupling rest on a further run, with no atom moved. All the others leave it out.", "The hull is built from a list of measured and predicted phases of these elements, in the same method. Most of those were relaxed by a learned potential and then loosely by DFT, which in a few left the potential's cell as it was.", "In our tests the cohesive energies of 22 transition metals missed by 0.4 eV per atom on average, and a compound carries its elements' errors in proportion.", "The states at the Fermi level are averaged over about 0.1 eV.", "Our list of phases has no other structure of this formula, so none was compared.", "The relaxed crystal is itself among the listed phases, one from the Materials Project."], "values": {"formation_energy_eV_per_atom": -1.077, "energy_above_hull_meV_per_atom": 0, "cohesive_energy_eV_per_atom": 5.1, "band_gap_eV": 0.0, "states_at_fermi_level_per_eV_per_atom": 0.1, "unenhanced_sommerfeld_coefficient_mJ_per_K2_per_mol_of_atoms": 0.23, "density_g_per_cm3": 11.61, "volume_Å3_per_atom": 10.23, "magnetic_order": "none", "list_of_orders": [{"order": "parallel spins", "energy_meV_per_magnetic_atom": -4.9}, {"order": "no moments", "energy_meV_per_magnetic_atom": 0}], "formation_energy_with_spin_orbit_eV_per_atom": -1.074, "band_gap_with_spin_orbit_eV": 0.0, "states_at_fermi_level_with_spin_orbit_per_eV_per_atom": 0.1, "dimensions_of_bonding": 3, "is_polar": false, "nearest_neighbours_Å": {"Co–O": 1.89, "Pt–O": 2.0}, "neighbours": {"Co": "6 O at 1.89 Å [CoO₆ octahedron, angles 84 to 96°]", "Pt": "2 O at 2.00 Å (180° apart) and 6 Pt at 2.82 Å", "O": "3 Co at 1.89 Å and 1 Pt at 2.00 Å"}, "shortest_distances_of_other_pairs_Å": {"Co–Co": 2.82, "Co–Pt": 3.38}, "lowest_mixture_of_other_formulas": [{"formula": "Co3O4", "space_group": "Fd-3m", "share_of_atoms": 0.583, "formation_energy_eV_per_atom": -1.364, "structure_is_from": "the Materials Project"}, {"formula": "Pt3O4", "space_group": "Pm-3n", "share_of_atoms": 0.292, "formation_energy_eV_per_atom": -0.575, "structure_is_from": "the Materials Project"}, {"formula": "Pt", "share_of_atoms": 0.125}], "energy_above_that_mixture_meV_per_atom": -113}, "measured": ["The measured resistivity is 1.82 μΩ cm, in the basal plane, at room temperature, by multi-contact electrical measurement, on single crystals (Nandi et al., arXiv:1804.01896, 2018).", "Measured: band gap 0 eV (delafossite 3R, metallic, no gap)."], "structure": {"cell": {"a": 2.823, "c": 17.786}, "sites": [["Co", "3a", 0, 0, 0], ["Pt", "3b", 0, 0, 0.5], ["O", "6c", 0, 0, 0.3877]], "relaxed_in": "r²SCAN", "before_relaxation": {"source": "a calculated one from the Materials Project", "space_group": "R-3m", "cell": {"a": 2.825, "c": 17.818}, "sites": [["Co", "3a", 0, 0, 0], ["Pt", "3b", 0, 0, 0.5], ["O", "6c", 0, 0, 0.3878]]}}, "notes_on_the_results": {"notes": ["The formation energy is relative to ferromagnetic fcc Co (lower in r²SCAN than its usual form), fcc Pt and O₂ molecules.", "This is the lowest state found from 11 collinear starts. The list's distances and energies, per Pt, are from rougher runs with fewer k-points, on the structure relaxed from parallel spins. With the two compared states relaxed and with the full k-points, the lowest of them loses its moments."]}, "run_times": {"relaxation_and_ground_state": ["r²SCAN single point, 13 runs: from 2 s (4 atoms, 400 k-points, light settings) to 41 s (8 atoms, 200 k-points, spin-polarised, light settings) on 4 vCPUs (AMD EPYC), summing to 2.8 min.", "r²SCAN relaxation, 5 runs (4 atoms): from 16 s (1,323 k-points, 5 steps) to 40 s (800 k-points, spin-polarised, 6 steps) on 4 vCPUs (AMD EPYC), summing to 2.8 min.", "r²SCAN relaxation, 5 runs: from 21 s (4 atoms, 5,776 k-points, 4 steps) to 2.7 min (8 atoms, 384 k-points, spin-polarised, 6 steps) on 16 vCPUs, summing to 5.9 min.", "r²SCAN single point with band energies (4 atoms, 1,323 k-points, bands at 582 k-points): 10 s on 4 vCPUs (AMD EPYC).", "r²SCAN single point with density of states (4 atoms, 3,200 k-points): 12 s on 4 vCPUs (AMD EPYC).", "r²SCAN+SOC single point with density of states (4 atoms, 3,200 k-points): 23 s on 16 vCPUs (AMD EPYC).", "Together these used 2.1 vCPU-hours."]}}